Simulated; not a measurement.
{"reaction": "NbBr4 → NbBr3 + Br", "what": "Loss of Br from niobium tetrabromide as a radical, in the gas", "about": "Each species is calculated as one uncharged molecule in vacuum, in its lowest form found, whatever its form in a real solid, liquid or vapour. Molecules are chosen to fill series, and some have never been made.", "series": ["Loss of Br from MBr4 as a radical, in the gas", "Loss of X from NbX4 as a radical, in the gas", "Loss of Br from NbBrₙ as a radical, in the gas"], "method": {"program": "The DFT code, in Gaussian basis sets, with all electrons and scalar relativity (X2C).", "structures": "Shapes, conformers and spins were searched with the learned potential OrbMol-v2. The lowest few of each spin were then relaxed in PBE0-D3(BJ), which also gave the harmonic vibrations. That used x2c-TZVPPall on C and H, and the energies' basis on other atoms.", "energies": "Single points on those structures, each with a search for lower electronic states, in x2c-TZVPPall (quadruple zeta from K on) with added diffuse functions, and with no counterpoise correction. Open shells are unrestricted, and so is a singlet where that lowers it. Each species has the spin that is lowest in ωB97M-V, which is the main method. ωB97M(2) is a double hybrid. Its second-order term can fail badly for a partly filled d shell, above all in the first row.", "CCSD(T)": "On restricted Hartree–Fock orbitals, in x2c-TZVPPall, plus MP2's change on going to x2c-QZVPPall with added diffuse functions. Hf to Hg instead have cc-pwCVTZ-PP and cc-pwCVQZ-PP, with core potentials. The valence is correlated, with any shells just under it, and the rest is frozen. It isn't extrapolated to a complete basis.", "thermal_terms": "An ideal gas at 1 bar, of rigid rotors with PBE0-D3(BJ)'s unscaled harmonic vibrations. The entropy of modes under about 100 cm⁻¹ is damped by Grimme's formula. Only one conformer counts, so entropies and free energies of floppy molecules are rough. All the methods share these terms, and the spin–orbit shift.", "charges_and_bond_orders": "Intrinsic charges and spin populations come from the DFT code's own form of intrinsic atomic orbitals, and bond orders are Wiberg–Mayer indices in similar orbitals.", "spin_orbit_coupling": "Its shift is that of self-consistent two-component PBE0, in a triple-zeta basis with spin–orbit core potentials on heavy atoms. A light degenerate radical has its first-order lowering instead, and a free F, Cl or Br atom has its hydride's shift plus that lowering (an atom's from the DFT code's built-in PBE atom)."}, "check_against_measurements": "This reaction counts as unchecked, as the check had too few cases like it. On 30 measured transition metals' bond enthalpies (nearly all to F, Cl or methyl, and none of them to Zr or Hf), ωB97M-V is off by a mean of 18 kJ/mol (4.8%), and passes the marks that were set beforehand.", "check_of_the_search": "Of 139 random reactions that were searched again, with 2.5 times the effort and other random starts, 0 of 263 species and 2 of 32 saddles came out over 4 kJ/mol lower. The largest fall in a barrier was 41 kJ/mol (13%). The reaction enthalpies moved by a mean of 0.1 kJ/mol (0.04%). That leaves out 1 whose repeat hadn't ended.", "products_less_reactants": {"enthalpy_at_298_K_kJ_per_mol": {"ωB97M-V": 321.0, "PBE0-D3(BJ)": 340.1, "r²SCAN-D4": 352.1, "ωB97M(2)": 340.8, "CCSD(T)": 336.5}, "agreement": "The 5 values agree on its sign. They span 31 kJ/mol, or 10% of ωB97M-V's.", "its_parts_kJ_per_mol": {"ωB97M-V electronic energy": 338.5, "spin–orbit shift": -15.7, "PBE0-D3(BJ) zero-point energy": -3.1, "heating to 298 K": 1.2}, "PBE0-D3(BJ)_entropy_at_298_K_J_per_mol_K": 146, "ωB97M-V_Gibbs_energy_at_1_bar_kJ_per_mol": {"298 K": 277, "500 K": 246, "700 K": 215}, "D3(BJ)_dispersion's_part_of_PBE0's_value_kJ_per_mol": 11.0}, "the_broken_bond_in_PBE0-D3(BJ)": {"ligand": "Br", "distances_Å": {"Nb–Br": 2.41}, "bond_order": 1.09, "relaxed_force_constant_N_per_m": 227, "ligand's_intrinsic_charge_e": -0.25, "ligand's_Bader_charge_e": -0.48, "electronic_energy_to_part_the_unrelaxed_fragments_kJ_per_mol": 384, "their_relaxation_afterwards_kJ_per_mol": {"the rest": -27, "the ligand": 0}}, "ceilings_on_the_rate": {"method": "A rough ceiling, as no path was searched: the equilibrium constant, times the rate at which the two products would rejoin if every collision of hard spheres 5 Å across did so, and at most kT/h. A barrier to rejoining, a change of spin or the need to line up makes the real rate lower, perhaps by powers of ten. It's the forward rate alone, in the high-pressure limit, so a small molecule at a reactor's pressure can be far slower, and a surface far faster. The rates aren't checked against measurements, and an error of 10 kJ/mol changes one 8-fold at 300 °C. The methods share their entropies, whose error can be tenfold too, and isn't in the spread.", "200 °C": {"log10_of_the_rate_per_s": {"ωB97M-V": -18.0, "PBE0-D3(BJ)": -20.1, "r²SCAN-D4": -21.4, "ωB97M(2)": -20.2, "CCSD(T)": -19.7}, "spread_across_methods_in_powers_of_ten": 3.4, "in_ωB97M-V": {"set_by": "the products' parting", "ΔH_kJ_per_mol": 320, "log10_of_the_prefactor_of_exp(−ΔH/RT)_per_s": 17.4}}, "300 °C": {"log10_of_the_rate_per_s": {"ωB97M-V": -11.8, "PBE0-D3(BJ)": -13.5, "r²SCAN-D4": -14.6, "ωB97M(2)": -13.6, "CCSD(T)": -13.2}, "spread_across_methods_in_powers_of_ten": 2.8, "in_ωB97M-V": {"set_by": "the products' parting", "ΔH_kJ_per_mol": 320, "log10_of_the_prefactor_of_exp(−ΔH/RT)_per_s": 17.4}}, "400 °C": {"log10_of_the_rate_per_s": {"ωB97M-V": -7.4, "PBE0-D3(BJ)": -8.9, "r²SCAN-D4": -9.9, "ωB97M(2)": -9.0, "CCSD(T)": -8.6}, "spread_across_methods_in_powers_of_ten": 2.4, "in_ωB97M-V": {"set_by": "the products' parting", "ΔH_kJ_per_mol": 320, "log10_of_the_prefactor_of_exp(−ΔH/RT)_per_s": 17.4}}}, "species": [{"species": "NbBr4", "name": "niobium tetrabromide", "formula": "Br4Nb", "spin": "doublet", "⟨S²⟩_in_ωB97M-V": 0.754, "starts_relaxed": {"by the learned potential": 16, "by DFT, until clearly higher": 5}, "in_PBE0-D3(BJ)": {"bonds_to_the_centre": [{"ligand": "Br", "count": 4, "distances_Å": {"Nb–Br": 2.41}, "bond_order": 1.09, "relaxed_force_constant_N_per_m": 227, "ligand's_intrinsic_charge_e": -0.25}], "angles_degrees": {"Br–Nb–Br": [106, 116]}, "centre's_charge_e": {"intrinsic": 1.01, "Bader": 1.91}, "centre's_intrinsic_spin_population": 0.93, "dipole_moment_D": 0.0, "highest_filled_level_eV": -6.22, "orbital_gap_eV": 2.4, "zero_point_energy_kJ_per_mol": 9.0, "entropy_at_298_K_J_per_mol_K": 413, "strongest_harmonic_infrared_bands_[cm⁻¹,km/mol]": [[302, 68], [330, 134]], "atoms_Å": "Nb 0.000 0.000 0.000; Br -0.079 1.901 -1.479; Br -1.244 0.221 2.052; Br 2.309 -0.279 0.631; Br -0.986 -1.841 -1.203"}}, {"species": "NbBr3", "name": "niobium tribromide", "formula": "Br3Nb", "spin": "triplet", "⟨S²⟩_in_ωB97M-V": 2.007, "spins_tried": ["singlet", "triplet"], "electronic_energies_of_other_low_spins_over_this_one_kJ_per_mol": {"broken-symmetry singlet (a mixture of spins, with ⟨S²⟩ = 0.82 in ωB97M-V)": {"ωB97M-V": 19.2, "PBE0-D3(BJ)": 24.0, "r²SCAN-D4": 18.3, "ωB97M(2)": 22.4}}, "starts_relaxed": {"by the learned potential": 34, "by DFT, until clearly higher": 10}, "in_PBE0-D3(BJ)": {"bonds_to_the_centre": [{"ligand": "Br", "count": 1, "distances_Å": {"Nb–Br": 2.407}, "bond_order": 1.09, "relaxed_force_constant_N_per_m": 222, "ligand's_intrinsic_charge_e": -0.29}, {"ligand": "Br", "count": 2, "distances_Å": {"Nb–Br": 2.427}, "bond_order": 1.04, "relaxed_force_constant_N_per_m": 181, "ligand's_intrinsic_charge_e": -0.32}], "angles_degrees": {"Br–Nb–Br": [111, 125]}, "centre's_charge_e": {"intrinsic": 0.92, "Bader": 1.59}, "centre's_intrinsic_spin_population": 2.04, "dipole_moment_D": 0.94, "highest_filled_level_eV": -6.3, "orbital_gap_eV": 2.71, "zero_point_energy_kJ_per_mol": 5.9, "entropy_at_298_K_J_per_mol_K": 384, "strongest_harmonic_infrared_bands_[cm⁻¹,km/mol]": [[278, 145], [338, 76]], "atoms_Å": "Nb 0.000 0.000 0.000; Br 0.538 -2.343 0.126; Br -2.141 0.884 -0.721; Br 1.525 1.797 0.577"}}, {"species": "Br", "name": "bromine atom", "formula": "Br", "smiles": "[Br]", "spin": "doublet", "⟨S²⟩_in_ωB97M-V": 0.752}], "run_times": ["search over shapes, conformers and spins, with the learned potential OrbMol-v2, 2 runs (4 to 5 atoms): 20 to 21 s each on 4 vCPUs (AMD EPYC).", "PBE0-D3(BJ) relaxations and vibrations, in the DFT code (5 atoms): 3,732 s on 8 vCPUs (AMD EPYC).", "single points in four functionals, with PBE0's charges and bond orders, in the DFT code (5 atoms): 338 s on 8 vCPUs (AMD EPYC).", "PBE0-D3(BJ) relaxations and vibrations, in the DFT code, 2 runs (1 to 4 atoms): 7 to 6,636 s each on 4 vCPUs (AMD EPYC, Intel Xeon).", "single points in four functionals, with PBE0's charges and bond orders, in the DFT code, 3 runs (1 to 4 atoms): 12 to 597 s each on 4 vCPUs (AMD EPYC, Intel Xeon).", "PBE0 single points without and with spin–orbit coupling, in the DFT code, 3 runs (2 to 5 atoms): 3 to 215 s each on 4 vCPUs (AMD EPYC).", "CCSD(T) in a triple-zeta basis, and MP2 in a quadruple-zeta one, in the DFT code, 2 runs (4 to 5 atoms): 470 to 1,205 s each on 16 vCPUs (AMD EPYC).", "CCSD(T) in a triple-zeta basis, and MP2 in a quadruple-zeta one, in the DFT code (1 atoms): 4 s on 4 vCPUs (AMD EPYC).", "PBE0-D3(BJ) single points of the two unrelaxed fragments, in the DFT code (4 atoms): 46 s on 4 vCPUs (AMD EPYC)."]}